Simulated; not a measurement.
{"formula": "CuZn4Al", "space_group": "Fmmm", "property": "orbital make-up of the electronic states", "method": {"name": "r²SCAN, with Löwdin's projections of the states", "program": "our DFT code", "known_error": "In our tests on 61 crystals, our DFT code and VASP agreed within 0.05 eV on a centre and 1 point on a share nine times in ten, but another choice of orbitals often changes a share by 10 to 60% of itself, and typically moves a centre by 0.1 eV, or by 0.3 for an early metal's d and 0.7 for a metal's p."}, "notes": ["Our DFT code projects the states on free atoms' orbitals, made orthogonal by Löwdin's method, and our own script averages over energy, so counts and shares are approximate.", "A shell's centre is the mean energy of the middle 80% of its filled states, over all its element's atoms, and its marks are the means around their 10% and 90% points. Its count includes its share of the bonds, so a formally empty shell has one too.", "In our tests against measurement (in arXiv:1505.05245 and arXiv:2007.11150), r²SCAN put the d states of Zn and Cd 1.6 to 3.2 eV too high.", "Energies are from the Fermi level, and states are counted down to −12 eV, or −17 for Zn 3d and Al 3p. A shell may have gaps between its marks, so its centre is a mean and needn't be a level. Weight in a distant band can pull a mark far out, and the centre too.", "Densities of states are of both spins, and are converged to about 5%, except beside narrow peaks and in dips. Those at the Fermi level are averaged over about 0.1 eV, so beside a steep edge they take in its tail."], "caution": "Some of these results are doubtful; see the notes after them.", "structure": {"cell": {"a": 8.506, "b": 8.919, "c": 9.478}, "sites": [["Cu", "8f", 0.25, 0.25, 0.25], ["Zn", "16m", 0, 0.1457, 0.1431], ["Zn", "16n", 0.1582, 0, 0.3622], ["Al", "8e", 0.25, 0.25, 0]], "relaxed_in": "r²SCAN", "starting_structure": "a calculated one from the Alexandria database"}, "values": {"filled_shells": {"Cu 3d": {"electrons_per_atom": 9.8, "centre_eV": -4.08, "lower_mark_eV": -5.0, "upper_mark_eV": -3.1}, "Zn 3d": {"electrons_per_atom": 10.0, "centre_eV": -7.74, "lower_mark_eV": -8.2, "upper_mark_eV": -7.2}, "Al 3p": {"electrons_per_atom": 3.4, "centre_eV": -3.73, "lower_mark_eV": -7.9, "upper_mark_eV": -0.9}}, "states_at_the_fermi_level_per_eV_per_atom": 0.22, "mean_states_per_eV_per_atom_in_ranges_from_the_fermi_level": {"−1.5 to 0 eV": 0.27, "−0.3 to 0 eV": 0.25, "0 to 0.3 eV": 0.25, "0 to 1.5 eV": 0.27}, "shares_at_the_fermi_level_percent": {"Al 3p": 20, "Cu 3d": 4, "Zn 3d": 2, "the rest": 75}, "states_at_the_fermi_level_per_eV_per_atom_of_its_element": {"Cu 3d": 0.048, "Zn 3d": 0.006, "Al 3p": 0.27}}, "ground_state": {"method": "r²SCAN", "program": "our DFT code", "energy_above_hull_meV_per_atom": 79, "magnetic_order": "none"}, "notes_on_the_results": {"notes": ["Within 1.5 eV of the Fermi level the density of states, per eV and atom and averaged over about 0.1 eV, is highest (0.35) at the lower end of that range. Within 1.5 eV of the Fermi level it is lowest (0.22) at −0.05 eV.", "The rest of the states lies in shells that aren't named, such as most elements' outer s, or in no orbital, as between the atoms. At the Fermi level it is so large that the named shells are a poor description. Most metals' empty p shells aren't projected on, so their neighbours' counts and shares take in part of that weight."]}, "run_times": {"this_property": ["Our DFT code, r²SCAN single point with density of states (12 atoms, 8×8×8 k-mesh, 14×14×14 k-mesh for the density of states): 32 s on 16 vCPUs (AMD EPYC)."]}}